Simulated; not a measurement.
{"material": "amorphous Al₀.₆Sr₀.₄O₁.₃ on GaN", "family": "amorphous insulators on GaN and silicon carbide", "design": {"channel": "GaN", "host": "Al", "guest": "Sr", "share": 0.4, "nitrogen": 0}, "what": "one periodic stack of amorphous Al₀.₆Sr₀.₄O₁.₃ and GaN(0001), with two interfaces", "formula": "Al32Ga120Sr21H18N120O78", "method": "Quenched from the melt with the learned potential PET-MAD, and partly relaxed in r²SCAN with the channel's inner planes held. The barriers use this stack's line-up, HSE06 edges for the channel, and dielectric-dependent PBE0 edges for the vibrating glass. The channel is two mirrored halves, whose backs are capped with hydrogen and face each other across a gap.", "check_against_measurements": {"summary": "Barriers for holes were compared with 18 photoemission values from three groups, mostly of simple oxides on GaN. A change of insulator within one group's values was 0.63 eV off, against 1.03 eV for predicting no change, but among the metal oxides alone it was hardly better than predicting no change. Barriers for electrons failed the same check (1.6 eV off, no better than no change), and oxynitrides, the interface's own dipole and the other properties are unchecked.", "properties": {"barrier for holes": {"bar": "missed, with an error in a change of 0.63 eV, where 0.5 was allowed and predicting no change gives 1.03", "least_change_taken_as_resolved": "0.65 eV"}}, "failed": {"barrier for electrons": "an error in a change of 1.63 eV, against a bar of 0.50 and 1.60 for predicting no change"}}, "caveats": ["The hybrid's gaps of these glasses can miss those of real films by about 2 eV either way. Silica's is 9.9 eV against a measured 8.9 (Afanas'ev and Stesmans, 2000), and MgO's barriers on GaN are 2.3 eV for holes and 0.1 for electrons, against a measured 1.2 and 2.8 (Supardan and colleagues, 2019)."], "caution": "Some of these results are doubtful; see the notes after them.", "against_photoemission": "This very pair wasn't compared. In the check's Al₂O₃ on GaN, the insulator's conduction edge over the channel's valence edge is 0.13 eV above the median of 3 series of measurements (whose values span 0.8 eV), and the barrier for holes is within 0.1 eV of the median of 2 series of measurements (whose values span 0.8 eV). In the check's Al₀.₆₄Ti₀.₃₆O₁.₆₈ on GaN, the insulator's conduction edge over the channel's valence edge is 1.55 eV above one group's measured value, and the barrier for holes is 0.66 eV above one group's measured value. This design may miss by another amount.", "quench_ps": 13.8, "barriers_ev": {"electrons": 1.192, "holes": 1.811}, "r2scan_gap_at_one_k_point_ev": 2.149, "largest_force_left_ev_angstrom": 0.025, "structure_from_learned_potential": {"lattice_angstrom": [[9.567, 5.524, 0.0], [-9.567, 5.524, 0.0], [0.0, 0.0, 49.198]], "sites_fractional": [["Ga", 0.9912, 0.4962, 0.5713], ["Ga", 0.1649, 0.8312, 0.572], ["Ga", 0.9988, 0.001, 0.5715], ["Ga", 0.1677, 0.3382, 0.5729], ["Ga", 0.3343, 0.6705, 0.5683], ["Ga", 0.3321, 0.1674, 0.5713], ["Ga", 0.5049, 0.5034, 0.5692], ["Ga", 0.6682, 0.8394, 0.5694], ["Ga", 0.4994, 0.0012, 0.5679], ["Ga", 0.6635, 0.3329, 0.5671], ["Ga", 0.8341, 0.6698, 0.5692], ["Ga", 0.8329, 0.1725, 0.5708], ["N", 0.1617, 0.663, 0.5579], ["N", 0.3293, 0.9999, 0.5572], ["N", 0.1664, 0.1696, 0.5591], ["N", 0.3354, 0.5018, 0.557], ["N", 0.5008, 0.8359, 0.5561], ["N", 0.4962, 0.3331, 0.5566], ["N", 0.6681, 0.6718, 0.5568], ["N", 0.8359, 0.0055, 0.5569], ["N", 0.6675, 0.169, 0.5559], ["N", 0.8305, 0.5008, 0.5562], ["N", 0.001, 0.8364, 0.5577], ["N", 0.0023, 0.3368, 0.558], ["Ga", 0.1653, 0.6661, 0.518], ["Ga", 0.332, 0.9998, 0.5177], ["Ga", 0.1665, 0.1673, 0.5186], ["Ga", 0.333, 0.4994, 0.5177], ["Ga", 0.5004, 0.8335, 0.5169], ["Ga", 0.4987, 0.3329, 0.5171], ["Ga", 0.6669, 0.6674, 0.5173], ["Ga", 0.8343, 0.0011, 0.5177], ["Ga", 0.6676, 0.1668, 0.5168], ["Ga", 0.8338, 0.5004, 0.517], ["Ga", 0.0007, 0.8344, 0.518], ["Ga", 0.0008, 0.334, 0.5182], ["N", 0.0, 0.5, 0.5045], ["N", 0.1667, 0.8333, 0.5045], ["N", 0.0, 0.0, 0.5045], ["N", 0.1667, 0.3333, 0.5045], ["N", 0.3333, 0.6667, 0.5045], ["N", 0.3333, 0.1667, 0.5045], ["N", 0.5, 0.5, 0.5045], ["N", 0.6667, 0.8333, 0.5045], ["N", 0.5, 0.0, 0.5045], ["N", 0.6667, 0.3333, 0.5045], ["N", 0.8333, 0.6667, 0.5045], ["N", 0.8333, 0.1667, 0.5045], ["Ga", 0.0, 0.5, 0.4647], ["Ga", 0.1667, 0.8333, 0.4647], ["Ga", 0.0, 0.0, 0.4647], ["Ga", 0.1667, 0.3333, 0.4647], ["Ga", 0.3333, 0.6667, 0.4647], ["Ga", 0.3333, 0.1667, 0.4647], ["Ga", 0.5, 0.5, 0.4647], ["Ga", 0.6667, 0.8333, 0.4647], ["Ga", 0.5, 0.0, 0.4647], ["Ga", 0.6667, 0.3333, 0.4647], ["Ga", 0.8333, 0.6667, 0.4647], ["Ga", 0.8333, 0.1667, 0.4647], ["N", 0.1667, 0.6667, 0.4517], ["N", 0.3333, 1.0, 0.4517], ["N", 0.1667, 0.1667, 0.4517], ["N", 0.3333, 0.5, 0.4517], ["N", 0.5, 0.8333, 0.4517], ["N", 0.5, 0.3333, 0.4517], ["N", 0.6667, 0.6667, 0.4517], ["N", 0.8333, 1.0, 0.4517], ["N", 0.6667, 0.1667, 0.4517], ["N", 0.8333, 0.5, 0.4517], ["N", 0.0, 0.8333, 0.4517], ["N", 1.0, 0.3333, 0.4517], ["Ga", 0.1667, 0.6667, 0.4119], ["Ga", 0.3333, 1.0, 0.4119], ["Ga", 0.1667, 0.1667, 0.4119], ["Ga", 0.3333, 0.5, 0.4119], ["Ga", 0.5, 0.8333, 0.4119], ["Ga", 0.5, 0.3333, 0.4119], ["Ga", 0.6667, 0.6667, 0.4119], ["Ga", 0.8333, 1.0, 0.4119], ["Ga", 0.6667, 0.1667, 0.4119], ["Ga", 0.8333, 0.5, 0.4119], ["Ga", 0.0, 0.8333, 0.4119], ["Ga", 1.0, 0.3333, 0.4119], ["N", 0.0, 0.5, 0.3989], ["N", 0.1667, 0.8333, 0.3989], ["N", 0.0, 0.0, 0.3989], ["N", 0.1667, 0.3333, 0.3989], ["N", 0.3333, 0.6667, 0.3989], ["N", 0.3333, 0.1667, 0.3989], ["N", 0.5, 0.5, 0.3989], ["N", 0.6667, 0.8333, 0.3989], ["N", 0.5, 0.0, 0.3989], ["N", 0.6667, 0.3333, 0.3989], ["N", 0.8333, 0.6667, 0.3989], ["N", 0.8333, 0.1667, 0.3989], ["Ga", 0.0, 0.5, 0.3591], ["Ga", 0.1667, 0.8333, 0.3591], ["Ga", 0.0, 0.0, 0.3591], ["Ga", 0.1667, 0.3333, 0.3591], ["Ga", 0.3333, 0.6667, 0.3591], ["Ga", 0.3333, 0.1667, 0.3591], ["Ga", 0.5, 0.5, 0.3591], ["Ga", 0.6667, 0.8333, 0.3591], ["Ga", 0.5, 0.0, 0.3591], ["Ga", 0.6667, 0.3333, 0.3591], ["Ga", 0.8333, 0.6667, 0.3591], ["Ga", 0.8333, 0.1667, 0.3591], ["N", 0.1667, 0.6667, 0.3461], ["N", 0.3333, 1.0, 0.3461], ["N", 0.1667, 0.1667, 0.3461], ["N", 0.3333, 0.5, 0.3461], ["N", 0.5, 0.8333, 0.3461], ["N", 0.5, 0.3333, 0.3461], ["N", 0.6667, 0.6667, 0.3461], ["N", 0.8333, 1.0, 0.3461], ["N", 0.6667, 0.1667, 0.3461], ["N", 0.8333, 0.5, 0.3461], ["N", 0.0, 0.8333, 0.3461], ["N", 1.0, 0.3333, 0.3461], ["H", 0.3333, 1.0, 0.3254], ["H", 0.1667, 0.1667, 0.3254], ["H", 0.3333, 0.5, 0.3254], ["H", 0.5, 0.8333, 0.3254], ["H", 0.6667, 0.6667, 0.3254], ["H", 0.6667, 0.1667, 0.3254], ["H", 0.8333, 0.5, 0.3254], ["H", 0.0, 0.8333, 0.3254], ["H", 1.0, 0.3333, 0.3254], ["Ga", 0.9966, 0.5024, 0.003], ["Ga", 0.1663, 0.8342, 0.9981], ["Ga", 0.001, 0.0016, 0.9998], ["Ga", 0.163, 0.3363, 0.0003], ["Ga", 0.3288, 0.6632, 0.9979], ["Ga", 0.3335, 0.1661, 0.9997], ["Ga", 0.4948, 0.4957, 0.0001], ["Ga", 0.6645, 0.8283, 0.003], ["Ga", 0.5005, 0.9967, 0.0012], ["Ga", 0.6673, 0.3343, 0.0017], ["Ga", 0.8322, 0.6668, 0.0018], ["Ga", 0.8301, 0.1638, 0.9998], ["N", 0.1663, 0.6695, 0.013], ["N", 0.3341, 0.9992, 0.0129], ["N", 0.1666, 0.17, 0.0127], ["N", 0.3297, 0.4984, 0.0129], ["N", 0.4952, 0.8263, 0.0133], ["N", 0.4983, 0.3317, 0.0131], ["N", 0.6637, 0.662, 0.0141], ["N", 0.8331, 0.9991, 0.0132], ["N", 0.6675, 0.1665, 0.0136], ["N", 0.8315, 0.5019, 0.0148], ["N", 0.9986, 0.8348, 0.0127], ["N", 0.9942, 0.3315, 0.0132], ["Ga", 0.1679, 0.6684, 0.0525], ["Ga", 0.3332, 0.9997, 0.0524], ["Ga", 0.1671, 0.1674, 0.0525], ["Ga", 0.333, 0.5003, 0.0525], ["Ga", 0.4983, 0.8317, 0.0529], ["Ga", 0.4994, 0.333, 0.0527], ["Ga", 0.6662, 0.6655, 0.0534], ["Ga", 0.8341, 0.0004, 0.053], ["Ga", 0.6672, 0.1666, 0.053], ["Ga", 0.833, 0.5003, 0.0538], ["Ga", 0.0006, 0.8338, 0.0525], ["Ga", 0.9992, 0.3325, 0.053], ["N", 0.0, 0.5, 0.0658], ["N", 0.1667, 0.8333, 0.0658], ["N", 0.0, 0.0, 0.0658], ["N", 0.1667, 0.3333, 0.0658], ["N", 0.3333, 0.6667, 0.0658], ["N", 0.3333, 0.1667, 0.0658], ["N", 0.5, 0.5, 0.0658], ["N", 0.6667, 0.8333, 0.0658], ["N", 0.5, 0.0, 0.0658], ["N", 0.6667, 0.3333, 0.0658], ["N", 0.8333, 0.6667, 0.0658], ["N", 0.8333, 0.1667, 0.0658], ["Ga", 0.0, 0.5, 0.1056], ["Ga", 0.1667, 0.8333, 0.1056], ["Ga", 0.0, 0.0, 0.1056], ["Ga", 0.1667, 0.3333, 0.1056], ["Ga", 0.3333, 0.6667, 0.1056], ["Ga", 0.3333, 0.1667, 0.1056], ["Ga", 0.5, 0.5, 0.1056], ["Ga", 0.6667, 0.8333, 0.1056], ["Ga", 0.5, 0.0, 0.1056], ["Ga", 0.6667, 0.3333, 0.1056], ["Ga", 0.8333, 0.6667, 0.1056], ["Ga", 0.8333, 0.1667, 0.1056], ["N", 0.1667, 0.6667, 0.1186], ["N", 0.3333, 1.0, 0.1186], ["N", 0.1667, 0.1667, 0.1186], ["N", 0.3333, 0.5, 0.1186], ["N", 0.5, 0.8333, 0.1186], ["N", 0.5, 0.3333, 0.1186], ["N", 0.6667, 0.6667, 0.1186], ["N", 0.8333, 1.0, 0.1186], ["N", 0.6667, 0.1667, 0.1186], ["N", 0.8333, 0.5, 0.1186], ["N", 0.0, 0.8333, 0.1186], ["N", 1.0, 0.3333, 0.1186], ["Ga", 0.1667, 0.6667, 0.1584], ["Ga", 0.3333, 1.0, 0.1584], ["Ga", 0.1667, 0.1667, 0.1584], ["Ga", 0.3333, 0.5, 0.1584], ["Ga", 0.5, 0.8333, 0.1584], ["Ga", 0.5, 0.3333, 0.1584], ["Ga", 0.6667, 0.6667, 0.1584], ["Ga", 0.8333, 1.0, 0.1584], ["Ga", 0.6667, 0.1667, 0.1584], ["Ga", 0.8333, 0.5, 0.1584], ["Ga", 0.0, 0.8333, 0.1584], ["Ga", 1.0, 0.3333, 0.1584], ["N", 0.0, 0.5, 0.1714], ["N", 0.1667, 0.8333, 0.1714], ["N", 0.0, 0.0, 0.1714], ["N", 0.1667, 0.3333, 0.1714], ["N", 0.3333, 0.6667, 0.1714], ["N", 0.3333, 0.1667, 0.1714], ["N", 0.5, 0.5, 0.1714], ["N", 0.6667, 0.8333, 0.1714], ["N", 0.5, 0.0, 0.1714], ["N", 0.6667, 0.3333, 0.1714], ["N", 0.8333, 0.6667, 0.1714], ["N", 0.8333, 0.1667, 0.1714], ["Ga", 0.0, 0.5, 0.2112], ["Ga", 0.1667, 0.8333, 0.2112], ["Ga", 0.0, 0.0, 0.2112], ["Ga", 0.1667, 0.3333, 0.2112], ["Ga", 0.3333, 0.6667, 0.2112], ["Ga", 0.3333, 0.1667, 0.2112], ["Ga", 0.5, 0.5, 0.2112], ["Ga", 0.6667, 0.8333, 0.2112], ["Ga", 0.5, 0.0, 0.2112], ["Ga", 0.6667, 0.3333, 0.2112], ["Ga", 0.8333, 0.6667, 0.2112], ["Ga", 0.8333, 0.1667, 0.2112], ["N", 0.1667, 0.6667, 0.2242], ["N", 0.3333, 1.0, 0.2242], ["N", 0.1667, 0.1667, 0.2242], ["N", 0.3333, 0.5, 0.2242], ["N", 0.5, 0.8333, 0.2242], ["N", 0.5, 0.3333, 0.2242], ["N", 0.6667, 0.6667, 0.2242], ["N", 0.8333, 1.0, 0.2242], ["N", 0.6667, 0.1667, 0.2242], ["N", 0.8333, 0.5, 0.2242], ["N", 0.0, 0.8333, 0.2242], ["N", 1.0, 0.3333, 0.2242], ["H", 0.3333, 1.0, 0.2449], ["H", 0.1667, 0.1667, 0.2449], ["H", 0.3333, 0.5, 0.2449], ["H", 0.5, 0.8333, 0.2449], ["H", 0.6667, 0.6667, 0.2449], ["H", 0.6667, 0.1667, 0.2449], ["H", 0.8333, 0.5, 0.2449], ["H", 0.0, 0.8333, 0.2449], ["H", 1.0, 0.3333, 0.2449], ["O", 0.4441, 0.6751, 0.8892], ["O", 0.1663, 0.6953, 0.7838], ["Al", 0.8434, 0.027, 0.6187], ["O", 0.2736, 0.8657, 0.844], ["Al", 0.386, 0.0387, 0.8504], ["Al", 0.0068, 0.1743, 0.9472], ["Sr", 0.3311, 0.4159, 0.923], ["O", 0.6769, 0.8212, 0.9647], ["O", 0.6641, 0.841, 0.7345], ["O", 0.8357, 0.1707, 0.6077], ["Al", 0.5796, 0.6928, 0.7549], ["Al", 0.9526, 0.4728, 0.8946], ["O", 0.5689, 0.805, 0.6837], ["Al", 0.3435, 0.1376, 0.8934], ["Sr", 0.1662, 0.9777, 0.6362], ["O", 0.0635, 0.1986, 0.9146], ["Al", 0.7194, 0.8184, 0.8463], ["Sr", 0.2587, 0.746, 0.8877], ["O", 0.6139, 0.039, 0.7835], ["Al", 0.6591, 0.6584, 0.952], ["O", 0.0221, 0.6056, 0.8694], ["Sr", 0.8492, 0.9537, 0.6954], ["Al", 0.4611, 0.6225, 0.6832], ["O", 0.4586, 0.3009, 0.9062], ["Sr", 0.6814, 0.0872, 0.8718], ["Sr", 0.8868, 0.894, 0.7642], ["O", 0.9498, 0.4011, 0.7978], ["O", 0.5723, 0.5453, 0.6871], ["O", 0.1992, 0.0247, 0.9132], ["Al", 0.8077, 0.4352, 0.7942], ["Al", 0.3593, 0.5265, 0.6164], ["O", 0.0343, 0.0386, 0.9618], ["Sr", 0.149, 0.623, 0.6324], ["O", 0.5227, 0.1701, 0.6531], ["O", 0.2961, 0.7953, 0.6632], ["Sr", 0.5305, 0.1728, 0.938], ["O", 0.2958, 0.6004, 0.8399], ["Sr", 0.3765, 0.7882, 0.8099], ["Al", 0.6145, 0.7856, 0.902], ["O", 0.7557, 0.8782, 0.8797], ["Sr", 0.5705, 0.5063, 0.8043], ["O", 0.4018, 0.5625, 0.6507], ["Al", 0.2679, 0.1289, 0.7862], ["O", 0.6482, 0.329, 0.6058], ["Al", 0.8312, 0.5021, 0.9506], ["O", 0.1064, 0.5135, 0.9146], ["O", 0.3669, 0.0454, 0.7898], ["O", 0.6812, 0.605, 0.7571], ["O", 0.4137, 0.8716, 0.7207], ["O", 0.9419, 0.4767, 0.6085], ["O", 0.6366, 0.3099, 0.7848], ["O", 0.8045, 0.6409, 0.9635], ["O", 0.0951, 0.0074, 0.796], ["O", 0.1161, 0.0008, 0.6998], ["O", 0.6436, 0.9151, 0.8336], ["Sr", 0.4638, 0.36, 0.6475], ["Al", 0.6855, 0.9504, 0.7992], ["Al", 0.5104, 0.1633, 0.6179], ["O", 0.3355, 0.2775, 0.8078], ["Sr", 0.7515, 0.2053, 0.6634], ["O", 0.3291, 0.1583, 0.9624], ["Sr", 0.0532, 0.4039, 0.8418], ["O", 0.5034, 0.5158, 0.9632], ["Al", 0.1542, 0.1418, 0.7243], ["O", 0.7183, 0.0855, 0.7079], ["O", 0.6485, 0.6606, 0.917], ["O", 0.7956, 0.5454, 0.8174], ["O", 0.5939, 0.6375, 0.847], ["O", 0.1571, 0.8597, 0.9622], ["O", 0.5086, 0.0207, 0.6045], ["Al", 0.0299, 0.8138, 0.7028], ["O", 0.6294, 0.9371, 0.9173], ["O", 0.3092, 0.5963, 0.7024], ["Al", 0.257, 0.472, 0.7299], ["O", 0.1582, 0.8135, 0.6085], ["O", 0.5441, 0.0001, 0.9654], ["O", 0.3483, 0.4008, 0.8626], ["O", 0.2017, 0.378, 0.6095], ["Al", 0.7948, 0.4846, 0.6185], ["Sr", 0.4931, 0.3767, 0.7317], ["Sr", 0.2489, 0.8879, 0.7502], ["O", 0.75, 0.4827, 0.7137], ["Sr", 0.5036, 0.8699, 0.638], ["O", 0.0818, 0.1815, 0.8399], ["O", 0.4156, 0.5457, 0.7495], ["O", 0.689, 0.8682, 0.6066], ["Sr", 0.0285, 0.7389, 0.8283], ["O", 0.8821, 0.7422, 0.6802], ["O", 0.9847, 0.5117, 0.965], ["Al", 0.8225, 0.5954, 0.7414], ["O", 0.2858, 0.1251, 0.8587], ["O", 0.2698, 0.1422, 0.7501], ["O", 0.613, 0.7733, 0.7875], ["Sr", 0.011, 0.0228, 0.8841], ["O", 0.4398, 0.0511, 0.886], ["O", 0.9482, 0.7702, 0.735], ["Al", 0.988, 0.0422, 0.8171], ["O", 0.9865, 0.0954, 0.7354], ["Al", 0.7455, 0.5642, 0.684], ["Al", 0.1282, 0.5098, 0.9494], ["Sr", 0.7089, 0.7157, 0.636], ["O", 0.6948, 0.3502, 0.965], ["O", 0.5066, 0.5146, 0.6071], ["O", 0.7434, 0.4833, 0.653], ["Sr", 0.6609, 0.4938, 0.8832], ["O", 0.5452, 0.1313, 0.8337], ["O", 0.1337, 0.7399, 0.7084], ["O", 0.8927, 0.5214, 0.7627], ["O", 0.9841, 1.0, 0.6097], ["Al", 0.176, 0.0127, 0.9488], ["O", 0.3546, 0.6752, 0.6058], ["O", 0.8348, 0.1236, 0.9609], ["Sr", 0.8578, 0.204, 0.7515], ["O", 0.8161, 0.641, 0.606], ["O", 0.8721, 0.3134, 0.8771], ["O", 0.2907, 0.6313, 0.9617], ["Al", 0.6696, 0.9688, 0.9512], ["O", 0.8267, 0.4854, 0.9156], ["O", 0.8675, 0.0556, 0.7955], ["O", 0.8069, 0.0147, 0.6531], ["O", 0.1086, 0.4462, 0.748], ["O", 0.3554, 0.1685, 0.6096], ["O", 0.8926, 0.8802, 0.8345], ["Al", 0.4169, 0.581, 0.8585], ["Al", 0.0559, 0.5287, 0.7717], ["Al", 0.5459, 0.1384, 0.7977], ["O", 0.2534, 0.3219, 0.7151], ["Al", 0.2889, 0.7526, 0.6969], ["O", 0.1231, 0.3447, 0.9622], ["Al", 0.2679, 0.2573, 0.841], ["Al", 0.5837, 0.9127, 0.713]]}, "structure_after_r2scan": {"lattice_angstrom": [[9.567, 5.524, 0.0], [-9.567, 5.524, 0.0], [0.0, 0.0, 49.198]], "sites_fractional": [["Ga", 0.9924, 0.4953, 0.571], ["Ga", 0.1658, 0.8341, 0.5719], ["Ga", 0.9982, 0.001, 0.5713], ["Ga", 0.1686, 0.3375, 0.5726], ["Ga", 0.3355, 0.6701, 0.5686], ["Ga", 0.3336, 0.1674, 0.5712], ["Ga", 0.5048, 0.503, 0.569], ["Ga", 0.669, 0.8388, 0.5694], ["Ga", 0.4997, 0.9999, 0.5676], ["Ga", 0.6636, 0.3318, 0.567], ["Ga", 0.8342, 0.6679, 0.5693], ["Ga", 0.8333, 0.172, 0.5703], ["N", 0.163, 0.6645, 0.5584], ["N", 0.3305, 0.0004, 0.557], ["N", 0.1673, 0.1688, 0.5591], ["N", 0.3357, 0.5018, 0.5569], ["N", 0.5015, 0.8347, 0.5561], ["N", 0.497, 0.3331, 0.5566], ["N", 0.6691, 0.6714, 0.5568], ["N", 0.8358, 0.0049, 0.5567], ["N", 0.6674, 0.1683, 0.5558], ["N", 0.8309, 0.4995, 0.5561], ["N", 0.0002, 0.8358, 0.5577], ["N", 0.0032, 0.3363, 0.5578], ["Ga", 0.1656, 0.6664, 0.5182], ["Ga", 0.3321, 1.0, 0.5177], ["Ga", 0.1667, 0.1673, 0.5186], ["Ga", 0.333, 0.4996, 0.5176], ["Ga", 0.5005, 0.8333, 0.5169], ["Ga", 0.4988, 0.3329, 0.5171], ["Ga", 0.6671, 0.6675, 0.5174], ["Ga", 0.8342, 0.001, 0.5176], ["Ga", 0.6675, 0.1667, 0.5168], ["Ga", 0.8337, 0.5003, 0.517], ["Ga", 0.0005, 0.8343, 0.518], ["Ga", 0.001, 0.3339, 0.5181], ["N", 0.0, 0.5, 0.5045], ["N", 0.1667, 0.8333, 0.5045], ["N", 0.0, 0.0, 0.5045], ["N", 0.1667, 0.3333, 0.5045], ["N", 0.3333, 0.6667, 0.5045], ["N", 0.3333, 0.1667, 0.5045], ["N", 0.5, 0.5, 0.5045], ["N", 0.6667, 0.8333, 0.5045], ["N", 0.5, 0.0, 0.5045], ["N", 0.6667, 0.3333, 0.5045], ["N", 0.8333, 0.6667, 0.5045], ["N", 0.8333, 0.1667, 0.5045], ["Ga", 0.0, 0.5, 0.4647], ["Ga", 0.1667, 0.8333, 0.4647], ["Ga", 0.0, 0.0, 0.4647], ["Ga", 0.1667, 0.3333, 0.4647], ["Ga", 0.3333, 0.6667, 0.4647], ["Ga", 0.3333, 0.1667, 0.4647], ["Ga", 0.5, 0.5, 0.4647], ["Ga", 0.6667, 0.8333, 0.4647], ["Ga", 0.5, 0.0, 0.4647], ["Ga", 0.6667, 0.3333, 0.4647], ["Ga", 0.8333, 0.6667, 0.4647], ["Ga", 0.8333, 0.1667, 0.4647], ["N", 0.1667, 0.6667, 0.4517], ["N", 0.3333, 1.0, 0.4517], ["N", 0.1667, 0.1667, 0.4517], ["N", 0.3333, 0.5, 0.4517], ["N", 0.5, 0.8333, 0.4517], ["N", 0.5, 0.3333, 0.4517], ["N", 0.6667, 0.6667, 0.4517], ["N", 0.8333, 1.0, 0.4517], ["N", 0.6667, 0.1667, 0.4517], ["N", 0.8333, 0.5, 0.4517], ["N", 0.0, 0.8333, 0.4517], ["N", 1.0, 0.3333, 0.4517], ["Ga", 0.1667, 0.6667, 0.4119], ["Ga", 0.3333, 1.0, 0.4119], ["Ga", 0.1667, 0.1667, 0.4119], ["Ga", 0.3333, 0.5, 0.4119], ["Ga", 0.5, 0.8333, 0.4119], ["Ga", 0.5, 0.3333, 0.4119], ["Ga", 0.6667, 0.6667, 0.4119], ["Ga", 0.8333, 1.0, 0.4119], ["Ga", 0.6667, 0.1667, 0.4119], ["Ga", 0.8333, 0.5, 0.4119], ["Ga", 0.0, 0.8333, 0.4119], ["Ga", 1.0, 0.3333, 0.4119], ["N", 0.0, 0.5, 0.3989], ["N", 0.1667, 0.8333, 0.3989], ["N", 0.0, 0.0, 0.3989], ["N", 0.1667, 0.3333, 0.3989], ["N", 0.3333, 0.6667, 0.3989], ["N", 0.3333, 0.1667, 0.3989], ["N", 0.5, 0.5, 0.3989], ["N", 0.6667, 0.8333, 0.3989], ["N", 0.5, 0.0, 0.3989], ["N", 0.6667, 0.3333, 0.3989], ["N", 0.8333, 0.6667, 0.3989], ["N", 0.8333, 0.1667, 0.3989], ["Ga", 0.0, 0.5, 0.3591], ["Ga", 0.1667, 0.8333, 0.3591], ["Ga", 0.0, 0.0, 0.3591], ["Ga", 0.1667, 0.3333, 0.3591], ["Ga", 0.3333, 0.6667, 0.3591], ["Ga", 0.3333, 0.1667, 0.3591], ["Ga", 0.5, 0.5, 0.3591], ["Ga", 0.6667, 0.8333, 0.3591], ["Ga", 0.5, 0.0, 0.3591], ["Ga", 0.6667, 0.3333, 0.3591], ["Ga", 0.8333, 0.6667, 0.3591], ["Ga", 0.8333, 0.1667, 0.3591], ["N", 0.1667, 0.6667, 0.3461], ["N", 0.3333, 1.0, 0.3461], ["N", 0.1667, 0.1667, 0.3461], ["N", 0.3333, 0.5, 0.3461], ["N", 0.5, 0.8333, 0.3461], ["N", 0.5, 0.3333, 0.3461], ["N", 0.6667, 0.6667, 0.3461], ["N", 0.8333, 1.0, 0.3461], ["N", 0.6667, 0.1667, 0.3461], ["N", 0.8333, 0.5, 0.3461], ["N", 0.0, 0.8333, 0.3461], ["N", 1.0, 0.3333, 0.3461], ["H", 0.3333, 1.0, 0.3254], ["H", 0.1667, 0.1667, 0.3254], ["H", 0.3333, 0.5, 0.3254], ["H", 0.5, 0.8333, 0.3254], ["H", 0.6667, 0.6667, 0.3254], ["H", 0.6667, 0.1667, 0.3254], ["H", 0.8333, 0.5, 0.3254], ["H", 0.0, 0.8333, 0.3254], ["H", 1.0, 0.3333, 0.3254], ["Ga", 0.9986, 0.5015, 0.0028], ["Ga", 0.1679, 0.8337, 0.9982], ["Ga", 0.0021, 0.0001, 0.9998], ["Ga", 0.1646, 0.3348, 0.0005], ["Ga", 0.3301, 0.6622, 0.9979], ["Ga", 0.3349, 0.1657, 0.9994], ["Ga", 0.4966, 0.4953, 0.0002], ["Ga", 0.6663, 0.8272, 0.003], ["Ga", 0.5023, 0.9953, 0.001], ["Ga", 0.6688, 0.3333, 0.0014], ["Ga", 0.8346, 0.6653, 0.0017], ["Ga", 0.8317, 0.163, 0.9994], ["N", 0.1676, 0.6688, 0.013], ["N", 0.3363, 0.9991, 0.0128], ["N", 0.1678, 0.1686, 0.0127], ["N", 0.3314, 0.4975, 0.013], ["N", 0.497, 0.8251, 0.0132], ["N", 0.5, 0.3309, 0.013], ["N", 0.6661, 0.6614, 0.014], ["N", 0.8346, 0.9987, 0.0131], ["N", 0.6693, 0.1657, 0.0134], ["N", 0.8333, 0.5005, 0.0147], ["N", 0.0, 0.8339, 0.0128], ["N", 0.9957, 0.3305, 0.0131], ["Ga", 0.168, 0.6684, 0.0525], ["Ga", 0.3335, 0.9998, 0.0523], ["Ga", 0.1673, 0.1673, 0.0525], ["Ga", 0.3331, 0.5002, 0.0525], ["Ga", 0.4984, 0.8316, 0.0528], ["Ga", 0.4995, 0.3328, 0.0526], ["Ga", 0.6665, 0.6654, 0.0534], ["Ga", 0.8343, 0.0005, 0.0529], ["Ga", 0.6673, 0.1666, 0.0529], ["Ga", 0.8331, 0.5001, 0.0537], ["Ga", 0.0006, 0.8337, 0.0525], ["Ga", 0.9991, 0.3324, 0.053], ["N", 0.0, 0.5, 0.0658], ["N", 0.1667, 0.8333, 0.0658], ["N", 0.0, 0.0, 0.0658], ["N", 0.1667, 0.3333, 0.0658], ["N", 0.3333, 0.6667, 0.0658], ["N", 0.3333, 0.1667, 0.0658], ["N", 0.5, 0.5, 0.0658], ["N", 0.6667, 0.8333, 0.0658], ["N", 0.5, 0.0, 0.0658], ["N", 0.6667, 0.3333, 0.0658], ["N", 0.8333, 0.6667, 0.0658], ["N", 0.8333, 0.1667, 0.0658], ["Ga", 0.0, 0.5, 0.1056], ["Ga", 0.1667, 0.8333, 0.1056], ["Ga", 0.0, 0.0, 0.1056], ["Ga", 0.1667, 0.3333, 0.1056], ["Ga", 0.3333, 0.6667, 0.1056], ["Ga", 0.3333, 0.1667, 0.1056], ["Ga", 0.5, 0.5, 0.1056], ["Ga", 0.6667, 0.8333, 0.1056], ["Ga", 0.5, 0.0, 0.1056], ["Ga", 0.6667, 0.3333, 0.1056], ["Ga", 0.8333, 0.6667, 0.1056], ["Ga", 0.8333, 0.1667, 0.1056], ["N", 0.1667, 0.6667, 0.1186], ["N", 0.3333, 1.0, 0.1186], ["N", 0.1667, 0.1667, 0.1186], ["N", 0.3333, 0.5, 0.1186], ["N", 0.5, 0.8333, 0.1186], ["N", 0.5, 0.3333, 0.1186], ["N", 0.6667, 0.6667, 0.1186], ["N", 0.8333, 1.0, 0.1186], ["N", 0.6667, 0.1667, 0.1186], ["N", 0.8333, 0.5, 0.1186], ["N", 0.0, 0.8333, 0.1186], ["N", 1.0, 0.3333, 0.1186], ["Ga", 0.1667, 0.6667, 0.1584], ["Ga", 0.3333, 1.0, 0.1584], ["Ga", 0.1667, 0.1667, 0.1584], ["Ga", 0.3333, 0.5, 0.1584], ["Ga", 0.5, 0.8333, 0.1584], ["Ga", 0.5, 0.3333, 0.1584], ["Ga", 0.6667, 0.6667, 0.1584], ["Ga", 0.8333, 1.0, 0.1584], ["Ga", 0.6667, 0.1667, 0.1584], ["Ga", 0.8333, 0.5, 0.1584], ["Ga", 0.0, 0.8333, 0.1584], ["Ga", 1.0, 0.3333, 0.1584], ["N", 0.0, 0.5, 0.1714], ["N", 0.1667, 0.8333, 0.1714], ["N", 0.0, 0.0, 0.1714], ["N", 0.1667, 0.3333, 0.1714], ["N", 0.3333, 0.6667, 0.1714], ["N", 0.3333, 0.1667, 0.1714], ["N", 0.5, 0.5, 0.1714], ["N", 0.6667, 0.8333, 0.1714], ["N", 0.5, 0.0, 0.1714], ["N", 0.6667, 0.3333, 0.1714], ["N", 0.8333, 0.6667, 0.1714], ["N", 0.8333, 0.1667, 0.1714], ["Ga", 0.0, 0.5, 0.2112], ["Ga", 0.1667, 0.8333, 0.2112], ["Ga", 0.0, 0.0, 0.2112], ["Ga", 0.1667, 0.3333, 0.2112], ["Ga", 0.3333, 0.6667, 0.2112], ["Ga", 0.3333, 0.1667, 0.2112], ["Ga", 0.5, 0.5, 0.2112], ["Ga", 0.6667, 0.8333, 0.2112], ["Ga", 0.5, 0.0, 0.2112], ["Ga", 0.6667, 0.3333, 0.2112], ["Ga", 0.8333, 0.6667, 0.2112], ["Ga", 0.8333, 0.1667, 0.2112], ["N", 0.1667, 0.6667, 0.2242], ["N", 0.3333, 1.0, 0.2242], ["N", 0.1667, 0.1667, 0.2242], ["N", 0.3333, 0.5, 0.2242], ["N", 0.5, 0.8333, 0.2242], ["N", 0.5, 0.3333, 0.2242], ["N", 0.6667, 0.6667, 0.2242], ["N", 0.8333, 1.0, 0.2242], ["N", 0.6667, 0.1667, 0.2242], ["N", 0.8333, 0.5, 0.2242], ["N", 0.0, 0.8333, 0.2242], ["N", 1.0, 0.3333, 0.2242], ["H", 0.3333, 1.0, 0.2449], ["H", 0.1667, 0.1667, 0.2449], ["H", 0.3333, 0.5, 0.2449], ["H", 0.5, 0.8333, 0.2449], ["H", 0.6667, 0.6667, 0.2449], ["H", 0.6667, 0.1667, 0.2449], ["H", 0.8333, 0.5, 0.2449], ["H", 0.0, 0.8333, 0.2449], ["H", 1.0, 0.3333, 0.2449], ["O", 0.4504, 0.6588, 0.8898], ["O", 0.1631, 0.6744, 0.7846], ["Al", 0.8414, 0.0277, 0.619], ["O", 0.2759, 0.8511, 0.8437], ["Al", 0.3874, 0.0236, 0.8503], ["Al", 0.01, 0.1714, 0.9472], ["Sr", 0.3341, 0.4013, 0.9251], ["O", 0.6813, 0.8178, 0.9647], ["O", 0.6666, 0.8268, 0.7357], ["O", 0.8334, 0.1692, 0.6071], ["Al", 0.5821, 0.6761, 0.7556], ["Al", 0.9553, 0.4582, 0.8947], ["O", 0.574, 0.7941, 0.6848], ["Al", 0.3459, 0.1269, 0.8929], ["Sr", 0.1601, 0.9907, 0.6363], ["O", 0.0733, 0.1968, 0.9151], ["Al", 0.7259, 0.8092, 0.847], ["Sr", 0.2634, 0.7263, 0.8861], ["O", 0.6176, 0.0223, 0.7835], ["Al", 0.665, 0.6555, 0.9523], ["O", 0.0259, 0.5847, 0.8684], ["Sr", 0.8482, 0.9453, 0.695], ["Al", 0.4637, 0.612, 0.6836], ["O", 0.4612, 0.2912, 0.9054], ["Sr", 0.6821, 0.0735, 0.8718], ["Sr", 0.8894, 0.8772, 0.7639], ["O", 0.9477, 0.3793, 0.7976], ["O", 0.5718, 0.5319, 0.6875], ["O", 0.201, 0.0198, 0.913], ["Al", 0.8074, 0.4162, 0.7941], ["Al", 0.3585, 0.5235, 0.6169], ["O", 0.0357, 0.0351, 0.9618], ["Sr", 0.1515, 0.639, 0.6314], ["O", 0.5258, 0.1618, 0.653], ["O", 0.3093, 0.7818, 0.6639], ["Sr", 0.5334, 0.167, 0.9377], ["O", 0.3009, 0.5904, 0.8413], ["Sr", 0.3771, 0.7731, 0.8096], ["Al", 0.6195, 0.7766, 0.9024], ["O", 0.76, 0.8723, 0.8801], ["Sr", 0.5735, 0.491, 0.8055], ["O", 0.4081, 0.5543, 0.651], ["Al", 0.2697, 0.1085, 0.7854], ["O", 0.6488, 0.3245, 0.6057], ["Al", 0.8346, 0.4975, 0.9503], ["O", 0.1094, 0.5031, 0.9147], ["O", 0.3684, 0.0245, 0.7888], ["O", 0.6858, 0.5903, 0.7573], ["O", 0.4108, 0.8508, 0.7221], ["O", 0.9465, 0.4772, 0.6082], ["O", 0.6369, 0.2916, 0.7843], ["O", 0.8096, 0.637, 0.9634], ["O", 0.0975, 0.9888, 0.7959], ["O", 0.1131, 0.987, 0.699], ["O", 0.6474, 0.9022, 0.834], ["Sr", 0.4703, 0.3577, 0.6465], ["Al", 0.6876, 0.9329, 0.7995], ["Al", 0.5122, 0.157, 0.618], ["O", 0.3393, 0.2587, 0.8064], ["Sr", 0.7496, 0.2044, 0.6676], ["O", 0.3305, 0.1583, 0.962], ["Sr", 0.0551, 0.3914, 0.842], ["O", 0.5085, 0.5136, 0.9633], ["Al", 0.154, 0.1259, 0.7242], ["O", 0.7128, 0.0718, 0.7098], ["O", 0.6601, 0.6566, 0.9173], ["O", 0.7979, 0.5272, 0.8175], ["O", 0.6029, 0.629, 0.8477], ["O", 0.1601, 0.8587, 0.9622], ["O", 0.5065, 0.0134, 0.6042], ["Al", 0.0295, 0.8005, 0.7023], ["O", 0.6292, 0.9265, 0.9174], ["O", 0.3105, 0.58, 0.7027], ["Al", 0.2597, 0.4558, 0.7302], ["O", 0.1588, 0.8282, 0.6087], ["O", 0.5474, 0.9958, 0.9653], ["O", 0.3645, 0.39, 0.8593], ["O", 0.2035, 0.3737, 0.6092], ["Al", 0.7968, 0.4785, 0.6184], ["Sr", 0.4935, 0.3592, 0.7324], ["Sr", 0.2391, 0.8631, 0.7503], ["O", 0.7521, 0.4692, 0.7132], ["Sr", 0.5137, 0.8733, 0.6391], ["O", 0.0881, 0.1704, 0.8389], ["O", 0.4189, 0.5294, 0.7495], ["O", 0.6909, 0.8661, 0.6067], ["Sr", 0.0297, 0.7234, 0.8285], ["O", 0.8795, 0.7319, 0.6804], ["O", 0.9877, 0.5077, 0.9648], ["Al", 0.8251, 0.5786, 0.7413], ["O", 0.2879, 0.1111, 0.8582], ["O", 0.2676, 0.1204, 0.7495], ["O", 0.6128, 0.7543, 0.7883], ["Sr", 0.015, 0.0208, 0.8841], ["O", 0.4411, 0.0391, 0.8858], ["O", 0.9535, 0.7533, 0.7351], ["Al", 0.9927, 0.027, 0.817], ["O", 0.9862, 0.0792, 0.7352], ["Al", 0.7447, 0.5537, 0.6841], ["Al", 0.1316, 0.5051, 0.9495], ["Sr", 0.7079, 0.7098, 0.6357], ["O", 0.6962, 0.3471, 0.9646], ["O", 0.5068, 0.5139, 0.6067], ["O", 0.7451, 0.4745, 0.653], ["Sr", 0.6632, 0.4859, 0.8833], ["O", 0.5449, 0.1147, 0.8331], ["O", 0.133, 0.7253, 0.7064], ["O", 0.8931, 0.5019, 0.7625], ["O", 0.9828, 0.0026, 0.6094], ["Al", 0.1779, 0.0105, 0.9486], ["O", 0.3544, 0.6728, 0.6063], ["O", 0.8371, 0.1212, 0.9604], ["Sr", 0.8572, 0.1841, 0.753], ["O", 0.8153, 0.6346, 0.6061], ["O", 0.8757, 0.297, 0.8778], ["O", 0.2931, 0.6277, 0.9618], ["Al", 0.6721, 0.9637, 0.951], ["O", 0.8314, 0.4772, 0.9152], ["O", 0.8695, 0.036, 0.7955], ["O", 0.8052, 0.0175, 0.6535], ["O", 0.1111, 0.4298, 0.7481], ["O", 0.3593, 0.1676, 0.6095], ["O", 0.8983, 0.8687, 0.8355], ["Al", 0.4247, 0.5693, 0.8585], ["Al", 0.0551, 0.5082, 0.772], ["Al", 0.5465, 0.1203, 0.7971], ["O", 0.2547, 0.3055, 0.7152], ["Al", 0.2904, 0.7359, 0.6973], ["O", 0.1264, 0.3409, 0.9625], ["Al", 0.2735, 0.2423, 0.8395], ["Al", 0.5826, 0.8966, 0.7147]]}, "definitions": "The barrier for holes is the channel's valence edge less the insulator's, and that for electrons is the insulator's conduction edge less the channel's. By our own rule, the glass's valence edge passes over one filled level for every 20 anions, which in oxides usually puts it 0.2 to 0.7 eV under the highest, and with nitrogen can put it further. Its conduction edge passes over up to as many empty levels that are spread over fewer than ten atoms.", "notes_on_the_results": {"known_limit": "Against 12 measured cases on GaN and SiC, ten of this method's conduction edges were within about 0.8 eV, as often high as low. MgO's was about 3 eV too low, and that of an oxide of Al and Ti 1.5 eV too high. So a change in the barrier for electrons between insulators was no better than predicting none. "}, "run_times": ["r²SCAN and HSE06 on the channel's crystal (4 atoms): 11 s on 16 vCPUs (Intel Xeon).", "melt, quench and vibrations of the glass with PET-MAD, 6 runs (115 atoms): 1,566 to 2,793 s each on 4 vCPUs (AMD EPYC).", "r²SCAN relaxation of the glass in the DFT code, 6 runs (115 atoms): 110 to 306 s each on 16 vCPUs (AMD EPYC, Intel Xeon).", "levels of the glass in the DFT code, once with HSE06 and twice with dielectric-dependent PBE0, 6 runs (115 atoms): 234 to 694 s each on 16 vCPUs (AMD EPYC, Intel Xeon).", "melt and quench of the insulator on the channel with PET-MAD, 10 runs (299 atoms): 1,103 to 1,937 s each on 16 vCPUs (AMD EPYC).", "r²SCAN relaxation of the stack in the DFT code, 10 runs (389 atoms): 391 to 664 s each on 16 vCPUs (AMD EPYC, Intel Xeon)."]}